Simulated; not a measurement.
{"film": "amorphous Ga–Zn oxide (Ga:Zn = 2:1)", "defect": "one added H", "method": "Plane-wave PAW DFT in VASP 6.6.1, with the potentials In_d, Ga_d_GW, Zn, O and H, at 450 eV, in a periodic amorphous cell of about 72 metal atoms, made self-consistent at the one k-point (¼, ¼, ¼). Each run begins with a rough one in PBEsol, which in a charged cell gives a BRMIX warning, as it starts from neutral atoms. Every run is a single point at a structure that r²SCAN relaxed in our DFT code, in a cell that a learned potential had quenched. A defect's structure is a minimum from a search about one site. It needn't be the lowest there, nor its charge the stable one. The cell has one defect for about 100 O, and a uniform background cancels any charge. Its O are matched to the perfect film's by the least movement, which also names any vacant site, and a distance from the defect is from the nearest of that site and its H. r²SCAN and LAK are meta-GGAs, and HSE06 is a screened hybrid. A quadrupole coupling, as NMR sees it, is C_Q = eQV_zz/h, where V_zz is the largest principal value in size of the electric field gradient at the nucleus, with the atoms at rest and no spin. η is that tensor's asymmetry, from 0 to 1, and near 1 the sign of C_Q means little. Q is 2.85783 for ²H, −25.58 for ¹⁷O, 772 for ¹¹⁵In, 107 for ⁷¹Ga and 122 for ⁶⁷Zn, in mb (Pyykkö, Mol. Phys. 116, 1328, 2018), the last good to 8%. The cores are frozen, so their polarisation is left out. The atoms described are any H, any hydroxyl's O, the nearest metal to any H on metal and, where electrons are trapped, the nearby metal or pair of metals whose spheres gain most s electrons in r²SCAN. Beside an H, those must also match the metals that hold the electrons in our DFT code. If that leaves no O or no metal, the most changed one is added, which is that within 4 Å whose 1s level the defect moves most, up or down. In, Ga and Zn count as bonded to O within 2.65, 2.35 and 2.5 Å, and to H within 2.45, 2.2 and 2.25, and H to O within 1.3.", "film's_making": "The film is modelled by 8 cubic, periodic and stoichiometric cells of 168 atoms, with no surface and no hydrogen of their own. A learned potential cooled each from a melt, at 10 K/ps from 1,900 to 700 K, at no pressure. r²SCAN relaxed the cells to zero pressure, though a cube keeps a shear stress of about 1 GPa, and aged them: it put a vacancy (neutral, and +2) or a proton at each O, or a hydride beside each metal atom, relaxed, undid that and relaxed again, and kept any form that was over 0.04 eV lower with no O–O or metal–metal bond. A wider search can still find lower ones. A sputtered or ALD film isn't made so, and its structure may differ.", "known_errors": "Against PySCF's r²SCAN with all electrons in 11 small molecules, the gradients at In, Ga and Zn were on average 10 to 12% too small with the usual potentials, and 2 to 4% with semicore ones, which free the next s and p shells. With either they were about 4% too small at O, and 3% too large at H. In four cells of amorphous InGaZnO₄, semicore potentials raised In's by 10%, Ga's by 9% and Zn's by 4%. No value here is corrected for that. In five defects' cells with the usual potentials, a cutoff of 600 eV or four k-points moved an element's in r²SCAN by under 1% on average. No larger cell was tried, and no second code has repeated a film.", "lab_check": "Against seven measured couplings of Zn, Ga and O in crystalline oxides and hydroxides, r²SCAN's median miss was 20%, which misses our bar of 15%, LAK's 20% and HSE06's 18%. r²SCAN's were 20 to 26% too small at three Ga, 43% at the one Zn, and up to 17% too large at three O. With semicore potentials, which we tried afterwards, its median miss was 18%. We found none at In or H, or in a film.", "series": "Quadrupole couplings: added H atoms in amorphous Ga–Zn oxide (Ga:Zn = 2:1)", "cell": {"name": "cell 5, site 164", "atoms_with_no_defect": "Ga48 Zn24 O96", "side_Å": 12.79, "film's_density_g/cm³": 5.08}, "charge": "+1", "hydrogen_is": "a hydroxyl", "atoms_within_4_Å_of_the_defect_or_described_below,_by_their_numbers_in_this_cell,_xyz_in_Å": "H 168: 0.00 0.00 0.00; O 125: -0.40 0.00 0.88; O 130: 1.09 -0.85 -1.55; Ga 44: -1.54 -1.54 1.19; O 76: 0.62 2.16 -1.23; Ga 35: -0.60 1.53 1.96; O 85: 2.54 0.71 0.66; O 93: -0.72 -2.64 -0.12; Ga 15: 2.60 -0.77 -0.44; Zn 67: 1.21 0.77 -2.55; Ga 43: 1.76 2.33 0.21; O 162: -2.26 1.31 -1.38; Ga 46: 0.38 -2.58 -1.62; O 164: 2.15 -2.02 0.85; O 77: 0.73 2.75 1.67; O 102: -2.17 2.19 1.32; Ga 36: -1.09 2.82 -1.45; O 155: -3.17 -0.61 0.94; Ga 14: -3.24 1.10 0.24; O 136: -0.57 -2.05 2.76; Zn 70: 0.66 -3.26 1.44; Zn 52: 2.82 0.08 2.46; O 138: -0.57 0.80 3.63; Ga 23: -2.42 0.50 -3.06; O 123: 3.21 0.92 -2.13", "about_this_form": ["The film doesn't go back once this defect is undone, so its changes include a lasting rearrangement."], "nuclei": [{"nucleus": "²H of atom 168", "is": "a hydroxyl's H", "neighbours_(and_how_many_O_each_metal_has)": "nearest O at 0.973 and 2.07 Å; its O has Ga at 1.88 Å (4 O), Ga at 1.93 Å (5 O)", "C_Q_MHz": {"r²SCAN": 0.269, "LAK": 0.269, "HSE06": 0.27}, "η": {"r²SCAN": 0.08, "LAK": 0.09, "HSE06": 0.08}}, {"nucleus": "¹⁷O of atom 125", "is": "a hydroxyl's O", "neighbours_(and_how_many_O_each_metal_has)": "Ga at 1.88 Å (4 O), Ga at 1.93 Å (5 O); H at 0.973 Å", "from_the_defect_Å": 0.97, "in_the_perfect_film": "Ga at 1.86 Å (4 O), Ga at 1.87 Å (4 O), Ga at 1.89 Å (5 O)", "moved_from_there_Å": 0.1, "in_the_perfect_film_in_r²SCAN": {"C_Q_MHz": 5.51, "η": 0.21}, "C_Q_MHz": {"r²SCAN": 7.4, "LAK": 7.22, "HSE06": 7.53}, "η": {"r²SCAN": 0.82, "LAK": 0.91, "HSE06": 0.8}}, {"nucleus": "⁶⁷Zn of atom 52", "is": "the most changed metal within 4 Å", "neighbours": "O at 1.93, 1.93, 2.05 and 2.25 Å; nearest metal Ga at 3.03 Å", "from_the_defect_Å": 3.75, "in_the_perfect_film": "O at 1.99, 2.07, 2.07, 2.12 and 2.20 Å; nearest metal Ga at 2.82 Å", "moved_from_there_Å": 0.43, "in_the_perfect_film_in_r²SCAN": {"C_Q_MHz": -11.3, "η": 0.59}, "C_Q_MHz": {"r²SCAN": -29.2, "LAK": 29.6, "HSE06": -30.2}, "η": {"r²SCAN": 0.99, "LAK": 1.0, "HSE06": 0.94}}], "other_atoms_within_4_Å": {"columns": "the atom (and its neighbours), its distance from the defect in Å, C_Q in MHz in the perfect film in r²SCAN, the same here in r²SCAN, LAK and HSE06, and η here in r²SCAN", "rows": ["O 130 (Ga2Zn) 2.07 6.02 4.77 4.42 4.96 0.34", "Ga 44 (5 O) 2.48 15.9 10.7 10.4 10.9 0.80", "O 76 (Ga2Zn) 2.56 5.10 5.14 4.71 5.33 0.81", "Ga 35 (4 O) 2.56 -12.8 19.0 19.2 19.7 0.48", "O 85 (Ga2Zn) 2.72 5.29 5.54 5.16 5.71 0.39", "O 93 (Ga2Zn2) 2.74 -4.45 -4.50 -4.27 -4.68 0.27", "Ga 15 (4 O) 2.75 -13.6 7.4 7.4 7.4 0.53", "Zn 67 (4 O) 2.93 -22.8 -27.6 -27.8 -28.6 0.36", "Ga 43 (4 O) 2.93 9.8 9.6 9.5 9.9 0.37", "O 162 (Ga3) 2.95 6.11 6.03 5.65 6.25 0.43", "Ga 46 (4 O) 3.07 -10.6 9.8 9.8 10.1 0.96", "O 164 (Ga2Zn) 3.07 5.27 5.03 4.81 5.14 0.35", "O 77 (Ga2Zn) 3.30 5.14 5.15 4.83 5.31 0.61", "O 102 (Ga2Zn) 3.35 5.41 5.22 4.88 5.39 0.48", "Ga 36 (4 O) 3.35 16.4 18.7 18.8 19.4 0.76", "O 155 (Ga3) 3.36 4.84 5.06 4.62 5.32 0.37", "Ga 14 (4 O, was 5 O) 3.43 -8.1 10.1 10.3 10.4 0.26", "O 136 (Ga3Zn) 3.48 -3.44 -3.47 -3.25 -3.62 0.44", "Zn 70 (5 O) 3.62 -33.4 -25.2 -25.9 -25.9 0.99", "O 138 (Ga2Zn) 3.76 5.32 5.29 4.82 5.53 0.48", "Ga 23 (4 O) 3.94 -12.5 -8.7 -8.9 -9.0 0.83", "O 123 (Ga2Zn) 3.96 5.37 4.63 4.41 4.75 0.31"]}, "run_times": ["r²SCAN ground state, with core levels and field gradients, in VASP, 2 runs (168 to 169 atoms): 623 to 681 s each on 16 vCPUs (AMD EPYC).", "LAK ground state, with core levels and field gradients, in VASP (169 atoms): 894 s on 16 vCPUs (Intel Xeon).", "HSE06 ground state, with core levels and field gradients, in VASP (169 atoms): 4,555 s on 16 vCPUs (AMD EPYC)."]}